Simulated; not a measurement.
{"formula": "K4CdPu3O12", "space_group": "Im-3m", "property": "magnetic ordering temperature, exchange couplings and magnons", "method": {"name": "r²SCAN+U (U = 1 eV on Pu) fit to collinear orders' energies, with a classical Monte Carlo", "program": "The DFT code and UppASD 6.0.2", "known_error": "Our tests had too few crystals with such spins to give its error."}, "notes": ["These values belong to the calculated collinear order, which may well not be the real one, and another order would have others.", "The couplings are from the energies of collinear orders, with the relaxed crystal held. 11 runs were made, in cells of up to 40 atoms. The k-meshes have 32 to 64 points. The order's distortion, which is averaged out of the structure, is left out of these runs too. It lowers the calculated order, so the model can understate that order's stability and its ordering temperature.", "The Curie–Weiss temperature is much rougher than an ordering temperature, and can have the wrong sign where couplings compete.", "With the same couplings, quantum spins S would have mean-field and Curie–Weiss temperatures (S + 1)/S times as large as these classical ones.", "With a U the couplings and magnons may still be too strong. Classical spins order too low, which can hide that in the temperature.", "The remaining notes are on the crystal's structure and ground state.", "r²SCAN+U can choose the wrong magnetic order, or give one to a crystal that really has none."], "caution": "Some of these results are doubtful; see the notes after them.", "values": {"curie_temperature_K": null}, "structure": {"cell": {"a": 8.481}, "sites": [["K", "8c", 0.25, 0.25, 0.25], ["Cd", "2a", 0, 0, 0], ["Pu", "6b", 0, 0.5, 0.5], ["O", "12d", 0.25, 0, 0.5], ["O", "12e", 0.2728, 0, 0]], "relaxed_in": "r²SCAN+U (U = 1 eV on Pu)", "starting_structure": "a calculated one from the Alexandria database"}, "ground_state": {"method": "r²SCAN+U", "program": "dft", "energy_above_hull_meV_per_atom": 20, "magnetic_order": "ferromagnetic", "kind_of_order_is_decided_in_this_method": false}, "notes_on_the_results": {"notes": ["Because of the f moments of Pu, none of the figures below is given as a value.", "They are fitted to E = −Σ J e·e over pairs of unit vectors, so a positive J favours parallel spins. There are 5 couplings, out to 8.5 Å, which take in those of longer bonds. Of the couplings, 2 are too small to tell from none, and taken as none. The fit misses the energies by 0.18 meV per spin, where those energies span 18 meV per spin. The spins are Pu 2.0 μB, by the orders' net moments. Spin–orbit coupling is left out, and the functional describes the f moments of Pu badly, so what follows may be far from the truth.", "The chief couplings in meV, each with the first atom's number of such neighbours: Pu–Pu +4.47 (4 at 4.24 Å), −1.16 (8 at 6.00 Å), +0.26 (4 at 8.48 Å).", "All of one atom's couplings add up to: Pu +9.60 meV.", "Cooled in UppASD, the model ends in a spiral or canted state, 2.5 meV per spin below this order. That gain is 34.2% of the cooled state's energy. In that state the Pu–Pu pairs at 4.24 Å that are parallel in this order have a mean cosine of +0.50, and the Pu–Pu pairs at 6.00 Å that are parallel in this order have a mean cosine of −0.50.", "In a classical Monte Carlo (UppASD) the cooled state orders at 30 K, against 56 K in mean field. That state isn't the collinear order that was calculated. The Curie–Weiss temperature is +37 K for these classical spins.", "The remaining notes are on the crystal's structure and ground state.", "The ground state's moments on plutonium are the spins alone, without the orbital moments that spin–orbit coupling brings. The real moments on plutonium, and their order, may be quite different, or they may vanish.", "The magnetic order is undecided, since the lowest states are too close to rank with confidence.", "The gap depends on the order: in r²SCAN+U and on the same k-points, another state, with opposed spins and no net moment, has a gap that is 0.24 eV wider.", "An order of the f orbitals shifts atoms by up to 0.07 Å, which is averaged out in the structure that is given."]}, "run_times": {"this_property": ["r²SCAN+U single point, 9 runs (40 atoms, 32 k-points, spin-polarised): 60 s to 10 min each on 16 vCPUs (Intel Xeon), summing to 42 min.", "r²SCAN+U single point, 2 runs (20 atoms, 4×4×4 k-mesh, spin-polarised): 76 s to 5.4 min each on 4 vCPUs (Intel Xeon).", "UppASD, classical Heisenberg Monte Carlo temperature scan with the model's ground state (3 spins and 24 couplings per cell, supercells of some thousands of spins): 24 s on 16 vCPUs (Intel Xeon).", "Together these used 12 vCPU-hours."]}}